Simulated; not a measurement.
{"formula": "Sc5Mg2Rh2Pd", "space_group": "P4/mbm", "property": "optical response and colour of a metal", "method": {"name": "r²SCAN", "program": "dft", "known_error": "In our tests on 21 metals, its reflectance near 633 nm missed the measured one by 4 percentage points in the median, but by 19 to 28 in copper, TiN and AuAl₂, and in an earlier test by 38 in VN."}, "notes": ["The spectrum is that of independent particles, without local fields or spin–orbit coupling. The free electrons' damping isn't calculated, but taken as 0.1 eV. The transitions between bands are smeared by 0.1 eV, and their lifetimes, which would smooth peaks and dips, are left out.", "A reflectance is a flat surface's at normal incidence, and the colour is that of its mirror reflection in daylight. They and ε are means over polarisations. The film is free-standing and has that mean ε, and the sunlight is AM1.5G. The sphere is far smaller than the wavelength, and a value for a range is a mean over photon energy.", "The lowest plasmon is taken as the first energy at which ε₁ rises through zero with an ε₂ under 2, or under 5 if that zero is sharp. The strongest peak of energy loss can lie far higher. Over 8 eV ε₁ often grazes zero, so the plasmon can be many eV wide, and another zero could have counted. Its energy hasn't been tested against measurement."], "structure": {"cell": {"a": 11.071, "c": 3.348}, "sites": [["Sc", "2c", 0, 0.5, 0.5], ["Sc", "8j", 0.0678, 0.1983, 0.5], ["Mg", "4g", 0.1763, 0.6763, 0], ["Rh", "4g", 0.3669, 0.8669, 0], ["Pd", "2a", 0, 0, 0]], "relaxed_in": "r²SCAN", "starting_structure": "a calculated one from the Alexandria database"}, "values": {"unscreened_plasma_energy_of_free_electrons_eV": 2.67, "least_unscreened_plasma_energy_over_polarisations_eV": 2.04, "polarisation_of_plasmon_and_onset": "along c", "lowest_plasmon_eV": 11.67, "interband_onset_eV": null, "reflectance_percent": {"450 nm": 48, "550 nm": 50, "633 nm": 57, "650 nm": 58}, "permittivity_at_633_nm": {"ε1": -5.3, "ε2": 15}, "interband_ε2": {"0.5 eV": 72, "0.75 eV": 47, "1 eV": 36, "1.25 eV": 27, "1.5 eV": 22, "2 eV": 15, "3 eV": 10, "5 eV": 9.3}, "plasmonic_quality_−ε1/ε2_at_633_nm": 0.35, "colour_CIELAB": {"L*": 77, "a*": 4, "b*": 4, "C*": 6}, "sunlight_absorbed_by_an_opaque_piece_percent": 41, "daylight_through_a_10_nm_film_percent": 34, "width_of_hyperbolic_range_eV": 0.0, "absorption_of_a_small_sphere_in_water_um2_per_um3": {"400 to 700 nm": 21, "700 to 1350 nm": 5.7}, "mean_interband_ε2_from_800_to_2500_nm": 37}, "ground_state": {"method": "r²SCAN", "program": "dft", "energy_above_hull_meV_per_atom": 57, "magnetic_order": "none"}, "notes_on_the_results": {"notes": ["The free electrons' plasma energy is 2.67 eV (2.0 across c and 3.6 along c). The plasmon is given for light polarised along c, where the crystal conducts best. That polarisation's ε₁ first rises through zero at 2.33 eV, but with an ε₂ of 12 that is too damped to count as a plasmon. The lowest zero that is sharp, or has little loss, is the plasmon at 11.67 eV.", "Up to 8 eV, the mean ε₂ of the transitions between bands has a local peak of 9.4 at 5.0 eV. For light polarised along c, the ε₂ of the transitions between bands is already over 1 at 0.3 eV, the lowest energy that is looked at, so no onset is given. A clear window, in which it stays under 1 just above the plasmon, is looked for only where the plasmon lies under 5 eV.", "Between 0.5 and 5 eV, a small sphere of it in water absorbs with its most prominent peak at 4.48 eV, where its cross-section for each volume is 55 μm² per μm³ and ε is −0.06 + 6.9i for the polarisation that absorbs most. The sphere's plasmon needs ε₁ near −3.5 and a small ε₂.", "From 4.49 eV to 4.95 eV, ε₁ is negative for one polarisation and positive for another, and that is the widest of several such stretches. But to count as hyperbolic it has to be larger in size than ε₂ in both, and no such range is 0.05 eV wide. Within that stretch it comes nearest at 4.73 eV, where ε is 1.6 + 8.2i across c and −2.0 + 10i along c."]}, "run_times": {"this_property": ["r²SCAN single point with independent-particle optics (20 atoms, 144 k-points, 72-point k-mesh for the optics, 328 bands, k·p interpolation between the k-points): 5.8 min on 4 vCPUs (Intel Xeon)."]}}